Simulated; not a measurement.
{"formula": "Rh2CrGe", "space_group": "Fm-3m", "property": "magnetocrystalline anisotropy and orbital moments", "method": {"name": "r²SCAN with spin–orbit coupling, by second variation with a local stand-in for r²SCAN's exchange–correlation kernel in the spins' response", "program": "dft", "known_error": "We haven't tested its orbital moments against measurements."}, "notes": ["Orbital moments are means over a site's atoms, within atomic spheres, in second variation, and positive where parallel to the atom's spin.", "The finest k-mesh has 729 points, with 43 empty bands and a smearing of 0.1 eV.", "The remaining notes are on the crystal's structure and ground state.", "r²SCAN puts the magnetic metals Cr, Fe and Co too low in energy beside many of their compounds, so one that has been made can seem unstable, most of all where that element is among its competing phases.", "r²SCAN can give a metal moments that are too large, or that the real one lacks, and can choose the wrong order."], "structure": {"cell": {"a": 6.035}, "sites": [["Rh", "8c", 0.25, 0.25, 0.25], ["Cr", "4a", 0, 0, 0], ["Ge", "4b", 0.5, 0.5, 0.5]], "relaxed_in": "r²SCAN", "starting_structure": "a guess, made by putting other elements into another crystal's structure, and relaxing or resizing it with learned potentials"}, "values": {"anisotropy_constant_MJ_per_m3": null, "spin_magnetisation_T": 0.86, "orbital_moments_μB": {"spins along a": {"Rh": -0.005, "Cr": 0.011}}}, "ground_state": {"method": "r²SCAN", "program": "dft", "energy_above_hull_meV_per_atom": 58, "magnetic_order": "ferromagnetic"}, "notes_on_the_results": {"notes": ["Spin–orbit coupling is added to the collinear state by second variation. In r²SCAN the spin moments within atomic spheres are Rh 0.42, Cr 3.05 μB.", "The crystal and its order are cubic, so to second order in the coupling no direction is favoured. The fourth-order constant that is left isn't calculated. In a metal it is usually some hundredths of a MJ/m³, but can be much more where an atom has a large orbital moment.", "The remaining notes are on the crystal's structure and ground state.", "The crystal lies 58 meV per atom above another structure of this formula, one built by analogy with a form of Rh₂CrSn, in space group I4/mmm."]}, "run_times": {"this_property": ["r²SCAN single point with force-theorem magnetic anisotropy (4 atoms, 9×9×9 k-mesh, spin-polarised): 22 s on 4 vCPUs (Intel Xeon)."]}}